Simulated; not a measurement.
{"formula": "Sc4CoAu", "space_group": "C2/c", "property": "Bader charges", "method": {"name": "r²SCAN, with Bader's analysis of the density", "program": "our DFT code", "known_error": "In our tests on over 100 crystals, our DFT code's and VASP's mean charges of an element differed by 0.01 e in the median, and by about 0.3 e at most, in perchlorates, where our DFT code's match a calculation with all the electrons."}, "notes": ["Sites are numbered by element in the order of the structure's list, and are given only where an element's atoms differ by 0.05 e or more.", "A Bader charge is not an oxidation state: in a salt it's usually smaller, and in an alloy it also counts how the atoms share the space.", "Our own script averages the atoms' charges, and gives any maximum of the density on a bond between two like atoms of a non-metal or metalloid to those atoms.", "Electrons between the atoms, as in an electride, count as an atom's unless the density has a maximum there.", "The values leave out spin–orbit coupling.", "The remaining notes are on the crystal's structure and ground state.", "r²SCAN puts the magnetic metals Cr, Fe and Co too low in energy beside many of their compounds, so one that has been made can seem unstable, most of all where that element is among its competing phases."], "structure": {"cell": {"a": 7.976, "b": 11.403, "c": 5.545, "beta": 105.09}, "sites": [["Sc", "8f", 0.1056, 0.1664, 0.0411], ["Sc", "8f", 0.2047, 0.4228, 0.4047], ["Co", "4e", 0, 0.0017, 0.25], ["Au", "4e", 0, 0.6336, 0.25]], "relaxed_in": "r²SCAN", "starting_structure": "a calculated one from the Alexandria database"}, "values": {"mean_charges_e": {"Sc": 1.31, "Co": -2.39, "Au": -2.87}, "charges_of_unlike_sites_e": {"Sc1": 1.22, "Sc2": 1.4}, "mean_basin_volumes_Å3": {"Sc": 13.9, "Co": 25.6, "Au": 40.5}}, "ground_state": {"method": "r²SCAN", "program": "our DFT code", "energy_above_hull_meV_per_atom": 50, "magnetic_order": "none"}, "run_times": {"this_property": ["Our DFT code, r²SCAN single point with Bader charges (12 atoms, 441 k-points): 27 s on 16 vCPUs (AMD EPYC)."]}}